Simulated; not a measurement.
{"material": "amorphous Al₅₆Zr₃₉Hf₅ oxide", "nominal_atomic_percent": {"Al": 20.59, "Hf": 1.84, "O": 63.24, "Zr": 14.34}, "how_its_cells_were_made": "The learned potential PET-MAD-S 1.6 cooled 6 melts of about 99 atoms (starting temperature 3400 to 4000 K) at 75 to 87 K/ps, with its pressure corrected to DFT's, to 45% of their starting temperature, and then to 300 K in a few ps. VASP, in r²SCAN+rVV10 without spin, then relaxed each glass's atoms and volume at 0 K. Springs kept the hot anions from pairing. So fast a quench leaves more disorder than a real glass has, and the composition may really crystallise or unmix.", "cell": "Number 6 of 6. One cell's values scatter about the glass's.", "atoms_in_the_cell": {"Al": 20, "Hf": 2, "O": 62, "Zr": 14}, "structure": {"method": "A learned potential's quench, last relaxed in r²SCAN+rVV10 by our DFT code.", "cubic_cell_side_angstrom": 10.658, "positions_angstrom": {"Al": [[7.69, 9.63, 7.58], [4.26, 2.79, 9.09], [10.22, 1.02, 4.49], [8.24, 3.64, 4.94], [7.72, 9.71, 4.29], [5.15, 5.21, 0.3], [0.34, 3.23, 6.37], [2.41, 0.1, 9.73], [0.09, 6.25, 2.33], [2.99, 3.99, 4.28], [2.77, 6.7, 5.27], [5.07, 8.48, 4.53], [3.67, 6.81, 2.55], [9.19, 8.4, 1.73], [0.84, 7.22, 7.88], [3.31, 7.63, 9.91], [2.64, 4.22, 1.02], [10.23, 6.08, 5.54], [7.62, 7.29, 6.35], [1.65, 8.87, 1.51]], "Hf": [[8.84, 4.86, 8.14], [5.56, 0.66, 0.6]], "O": [[0.57, 3.52, 8.04], [8.24, 2.94, 8.1], [2.05, 6.85, 9.03], [8.06, 9.18, 5.94], [8.75, 6.84, 5.03], [0.19, 8.82, 8.24], [7.27, 8.0, 8.05], [3.97, 5.93, 6.27], [1.61, 2.66, 0.57], [9.71, 4.42, 9.93], [9.64, 10.11, 1.48], [4.89, 6.75, 9.94], [2.96, 7.76, 1.11], [6.43, 3.98, 0.46], [9.48, 1.35, 10.54], [5.2, 3.55, 7.72], [6.22, 7.29, 5.23], [2.57, 3.32, 2.7], [3.45, 9.31, 9.16], [5.69, 1.8, 9.61], [8.77, 8.34, 10.63], [1.1, 5.1, 1.5], [5.26, 7.46, 3.02], [6.67, 6.38, 1.18], [7.11, 4.78, 4.17], [5.97, 10.08, 4.23], [9.01, 6.34, 1.97], [9.57, 4.33, 6.01], [4.59, 3.52, 4.73], [3.22, 0.97, 4.33], [0.36, 10.11, 5.05], [1.25, 9.72, 0.05], [7.13, 1.21, 1.67], [3.31, 1.34, 8.67], [0.06, 5.45, 3.88], [3.78, 3.99, 10.26], [2.2, 10.44, 6.8], [9.5, 3.39, 1.57], [7.26, 5.54, 6.92], [7.74, 5.85, 9.53], [6.11, 9.5, 0.06], [10.01, 6.35, 7.43], [6.99, 2.54, 5.59], [2.88, 5.69, 3.85], [0.8, 0.75, 8.98], [3.95, 5.36, 1.59], [8.72, 0.38, 3.87], [0.28, 7.95, 2.1], [10.36, 1.62, 6.15], [4.71, 1.48, 2.41], [1.22, 6.98, 6.03], [8.98, 10.56, 8.26], [2.12, 10.0, 2.71], [0.57, 1.49, 3.03], [3.16, 8.05, 4.09], [1.49, 3.54, 5.08], [7.98, 8.52, 3.02], [9.38, 2.74, 3.96], [4.87, 1.27, 6.36], [4.16, 9.15, 5.94], [3.45, 0.51, 0.49], [6.29, 10.59, 7.83]], "Zr": [[6.62, 1.98, 7.64], [8.15, 4.84, 0.62], [4.2, 10.39, 7.52], [9.96, 10.04, 10.06], [0.22, 10.5, 7.14], [0.15, 2.72, 9.83], [6.81, 7.68, 10.1], [7.17, 6.63, 3.31], [2.67, 1.24, 2.21], [0.39, 3.57, 2.93], [5.27, 1.52, 4.44], [5.54, 4.83, 6.09], [2.38, 9.89, 4.81], [8.99, 1.35, 1.95]]}}, "density": {"method": "The volume that VASP's r²SCAN+rVV10 gave after the learned potential's quench.", "known_error": "It was 4% from the measured density (root mean square) in 45 oxide glasses and dense films.", "g_per_cm3": 4.34}, "thermal_conductivity": {"method": "Calculated by the harmonic theory of Allen and Feldman, in r²SCAN+rVV10 without spin, by our plane-wave PAW DFT code. That relaxed the cell's atoms again at its volume, to 0.003 eV/Å, and found its force constants by perturbation theory, at 500 eV and Γ. They were interpolated to 4×4×4 wavevectors, with the long-ranged forces of the Born charges. A mode's diffusivity sums its couplings to the others by the heat flux, and we gave that sum's delta function a Gaussian's standard deviation of 1.4 meV, which is four spacings of the lower half of the modes. The modes have Bose–Einstein statistics, and the structure is frozen at every temperature. Anharmonicity, the long free paths of sound waves, any electrons' heat and a film's interfaces are left out.", "known_error": "It usually reads low, and it failed its check on films. For about 55 bulk oxide glasses at room temperature, it gave a median 0.8 of the measured value, and 0.65 to 1.1 for eight in ten. About a quarter of those were measured as diffusivities, which we multiplied by our own heat capacities. For 19 oxide and nitride films the median was 0.8 too, but that range was 0.5 to 1.6, and it predicted the changes between one laboratory's films no better than assuming none. In–Zn and In–Ga–Zn oxides read 0.45 to 0.75, and no oxide of Hf or Zr could be checked. Other temperatures are nearly unchecked, and the cold values can be much lower still, as Si₃N₄'s was at 100 K.", "at_300_k_w_per_m_k": 0.969, "along_x_y_and_z_at_300_k_w_per_m_k": [0.972, 0.957, 0.979], "by_temperature_w_per_m_k": {"100 K": 0.421, "150 K": 0.621, "200 K": 0.774, "250 K": 0.886, "300 K": 0.969, "400 K": 1.08, "500 K": 1.14, "600 K": 1.18}}, "dielectric_response": {"method": "Perturbation theory in r²SCAN+rVV10 by our DFT code, on a shifted 2×2×2 mesh, with the ions' part from the harmonic modes at Γ. One soft mode can dominate that part in a cell.", "known_error": "These weren't themselves checked against measurements. In 356 oxide cells both constants were a median 2% above those of a method in VASP, whose static constant erred by about 25% against measured oxides. That one was 1.6 to 1.8 times too high for five of nine films with much La or Zr, and only 0.4 to 0.6 of the four highest measured constants, those of Nb₂O₅, SrTa₂O₆, LaLuO₃ and a bismuth borate.", "electronic_dielectric_constant": 3.51, "static_dielectric_constant": 13.1, "mean_born_charges_e": {"Al": 2.89, "Hf": 4.92, "O": -2.15, "Zr": 4.69}}, "run_times": ["r²SCAN+rVV10 relaxation, perturbation theory with a field and Allen–Feldman sums in our DFT code (98 atoms): 497 s on 16 vCPUs (AMD EPYC)."]}